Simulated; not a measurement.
{"formula": "YCo3GeB", "space_group": "P6/mmm", "property": "magnetic moments under pressure", "method": {"name": "r²SCAN, from cells of slightly less and more volume with the shape and atoms relaxed, at 0 K", "program": "dft", "known_error": "In our tests of r²SCAN on three strongly magnetic metals, the net moment's fall with pressure was within 12% of the measured one in two of them, but three times too small in YFe₂, and in 29 crystals whose d ln m/d ln V was 1 or more, another meta-GGA found no magnetic order in half, and typically differed by a factor of two in the rest."}, "notes": ["The remaining notes are on the crystal's structure and ground state.", "r²SCAN puts the magnetic metals Cr, Fe and Co too low in energy beside many of their compounds, so one that has been made can seem unstable, most of all where that element is among its competing phases."], "caution": "The crystal's structure or ground state is in some doubt; see the notes after the results.", "structure": {"cell": {"a": 5.151, "c": 6.495}, "sites": [["Y", "1a", 0, 0, 0], ["Y", "1b", 0, 0, 0.5], ["Co", "6i", 0.5, 0, 0.2906], ["Ge", "2c", "1/3", "2/3", 0], ["B", "2d", "1/3", "2/3", 0.5]], "relaxed_in": "r²SCAN", "starting_structure": "a calculated one, made by putting other elements into a structure from the Materials Project or the Crystallography Open Database and relaxing it with the learned potential PET-OMat"}, "values": {"log_moment_slope_with_log_volume": 7.37, "hydrostatic_bulk_modulus_GPa": 182}, "ground_state": {"method": "r²SCAN", "program": "dft", "energy_above_hull_meV_per_atom": 26, "magnetic_order": "antiferromagnetic", "kind_of_order_is_decided_in_this_method": false}, "notes_on_the_results": {"notes": ["With 2% less and more volume (steps of 0.02 in ln V), and the shape and atoms relaxed, in the same magnetic order, the pressure changes by +3.81 and −3.47 GPa, which is a bulk modulus of 182 GPa. Each 1% of volume changes a by 0.35% and c by 0.30%.", "The integral of the spin density's size, which is 0.17 μB per atom, changes by −14.85% when squeezed and by +14.63% when stretched, so d ln m/d ln V is 7.37.", "The remaining notes are on the crystal's structure and ground state.", "The magnetic order is undecided, since the lowest states are too close to rank with confidence. DFT often gives a metal weak moments that the real one lacks, so this one's may not be real."]}, "run_times": {"this_property": ["r²SCAN relaxation in a fixed cell, 5 runs (24 atoms, 400 k-points, spin-polarised): from 46 s (1 step) to 84 s (3 steps) on 16 vCPUs (AMD EPYC), summing to 5.5 min."]}}